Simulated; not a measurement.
{"property": "core-level binding energies and their shifts (XPS)", "surface": "bare Pt(111)", "species": "Si2Cl6 (hexachlorodisilane), after a reaction on the surface. It is split into Cl3Si (bonded to the surface's Pt), Cl2Si (bonded to the surface's Pt) and Cl (bonded to the surface's Pt). Within the adsorbate 1 Si–Si and 1 Si–Cl bonds opened.", "structure_from": "r²SCAN+rVV10 in our DFT code relaxed it, after a search with a learned potential. That search was for the whole adsorbate and met this product on the way, so other products may lie lower, and the barrier to it wasn't calculated. In that functional it lies at -4.19 eV from the clean slab and the free adsorbate.", "series": ["Core levels of the products of the adsorption of Si2Cl6 on the close-packed faces of bare metals, changing the metal"], "slab": "The slab was cut from the bulk crystal, with 4 atomic layers. The lowest 2 are held at the bulk's places. Here its cell has 64 Pt, 2 Si and 6 Cl in all, on 1.07 nm², which makes 0.94 of the added species per nm².", "definition": "A binding energy is the energy that takes one electron out of that atom's core shell, with the other electrons relaxed and the nuclei held, as in the main line of an X-ray photoelectron spectrum (XPS). It counts from the Fermi level. For a shift from a gas, the clean face's work function is added. A shift is this line less the other, so that a positive one is a higher binding energy. Its initial-state part is the change in the depth of the shell's Kohn–Sham level without a hole, and its final-state part is the rest, which is negative where the hole is better screened. Satellites, multiplets and vibrations are left out.", "method": "Plane-wave PAW DFT in VASP 6.6.1, in r²SCAN, RPBE and PBEsol, all on that one structure, with a cutoff of 450 eV, real-space projectors, Gaussian smearing of 0.15 eV, a Γ-centred 3×3 mesh, and the Coulomb kernel cut off across the vacuum. The PAW files are Pt, Si_GW and Cl_GW. Each energy is the difference of two self-consistent total energies, with and without the hole (ΔSCF). The hole is spherical and has no spin, and the rest of the core is frozen. The runs have no spin. The electron goes to the Fermi level. Our own classical correction, for a charge and its mirror image with the calculated dipole, takes out the repulsion of the hole's periodic images. Charges are Bader's, from critic2, and count the hole's own. They're only a rough guide to a shift, since a hole makes its atom's basin swell, and the border between two atoms of one element moves easily. So a species' gain of Bader electrons overstates what the hole draws from the slab, most of all where its atom is bonded to the surface. A bond here is a distance within about 0.4 Å of the sum of two covalent radii.", "scale": "The calculation gives only differences, so each functional is made to match one measured line of each element, which no shift depends on: Si 2p3/2 at 107.1 eV in SiH4 gas (our estimate from the 107.3 eV that Ozaki et al., 2016 give for Si 2p, which we take for the doublet's centre); Cl 2p3/2 at 207.39 eV in HCl gas (as given by Beach, 1985); Pt 4f7/2 at 71.07 eV from the Fermi level in platinum (as given by NIST Technical Note 1289).", "known_errors": "Our lab check was on faces of metals, clean and with atoms or small molecules. r²SCAN missed 19 measured shifts of the substrate's own top atoms by 0.07 eV on average, or 20% of their mean size (RPBE by 0.06 eV and PBEsol by 0.06 eV), and by 0.1 at most, and had the right sign in 15 of the 15 of 0.2 eV or more. It missed 34 binding energies by 0.20 eV on average, or 0.05% (RPBE by 0.26 eV and PBEsol by 0.27 eV), and by 0.7 at most. In a change of those from one species or surface to another it missed by 0.29 eV, or 23% of the changes' mean size. That met our own marks. It had no case like this one, with such a species on this sort of substrate, so these values' errors may be larger. On the molecules by which we chose the PAW files, r²SCAN's shifts differed on average from those of all-electron PySCF, whose whole core relaxes, by 0.18 eV for Si (7%; 6 molecules; 0.11 eV in the final-state part alone), 0.09 eV for Cl (3%; 7 molecules; 0.03 eV in the final-state part alone) and 0.03 eV for Pt (2%; 3 molecules; 0.05 eV in the final-state part alone). In tests on Al, Cu or Ru, a line moved by 0.02 eV on average and 0.07 at most with the holes twice as far apart, at the same coverage (6 holes, in PBEsol); by 0.01 eV on average and 0.02 at most with a finer k-mesh (6 holes, in PBEsol); by 0.04 eV on average and 0.14 at most with a cutoff of 600 eV and exact projectors (6 holes, in r²SCAN). At the top of a tall species the holes' distance moved one by 0.11 eV. No thicker slab of a metal was tested. No shift of a surface species from a free molecule was checked against measurements, and such a one also has the error of the face's vacuum level. The lines are for this coverage, and include the field of the species in the other cells. In three PBEsol tests outside metals, a quarter of the coverage moved a line by 0.14 to 0.37 eV, or 14 to 27% of the species' change to the vacuum level. A line also depends on its structure: bonds 0.02 Å shorter moved one molecule's Hf 4f by 0.22 eV.", "substrate": {"about": "Its own lines are of a hole in a supercell of 64 atoms of the bulk crystal, at the slab's calculated lattice. The scales' crystals have lattices of their own, so even a pure metal's line can differ a little from the one that sets its scale.", "binding_energy_eV": {"Pt 4f7/2": {"r²SCAN": 71.06, "RPBE": 71.06, "PBEsol": 71.06}}, "clean_face's_work_function_eV": {"r²SCAN": 5.79, "RPBE": 5.53, "PBEsol": 5.84}, "work_function_with_the_species_in_r²SCAN_eV": 5.7}, "lines": [{"line": "Si 2p3/2", "atom": "Si1", "which_is": "Si in Cl2Si, bonded to 2 Cl, and to 3 Pt of the surface", "atoms_like_it_with_itself": 1, "bond_lengths_ang": {"Cl": [2.04, 2.08], "surface Pt": [2.28, 2.29, 2.86]}, "height_over_the_clean_face's_outermost_heavy_atom_ang": 1.9, "binding_energy_eV": {"r²SCAN": 100.72, "RPBE": 100.69, "PBEsol": 100.75}, "shifts": [{"from": "free Si2Cl6's Si bonded to 3 Cl and Si", "eV": {"r²SCAN": -2.67, "RPBE": -2.73, "PBEsol": -2.47}, "initial-state_part_in_r²SCAN_eV": -0.06, "final-state_part_in_r²SCAN_eV": -2.61}], "in_r²SCAN": {"bader_charge_without_and_with_the_hole_e": [2.38, 1.3], "species'_gain_of_bader_electrons_with_the_hole": 1.66, "correction_for_the_hole's_images_already_included_eV": 0.0}}, {"line": "Cl 2p3/2", "atom": "Cl2", "which_is": "Cl, bonded to 3 Pt of the surface", "atoms_like_it_with_itself": 1, "bond_lengths_ang": {"surface Pt": [2.45, 2.46, 2.52]}, "height_over_the_clean_face's_outermost_heavy_atom_ang": 1.8, "binding_energy_eV": {"r²SCAN": 198.31, "RPBE": 198.41, "PBEsol": 198.48}, "shifts": [{"from": "free Si2Cl6's Cl bonded to Si", "eV": {"r²SCAN": -2.36, "RPBE": -2.39, "PBEsol": -2.11}, "initial-state_part_in_r²SCAN_eV": 1.19, "final-state_part_in_r²SCAN_eV": -3.55}], "in_r²SCAN": {"bader_charge_without_and_with_the_hole_e": [-0.3, 0.04], "species'_gain_of_bader_electrons_with_the_hole": 0.71, "correction_for_the_hole's_images_already_included_eV": 0.0}}, {"line": "Si 2p3/2", "atom": "Si3", "which_is": "Si in Cl3Si, bonded to 3 Cl, and to Pt of the surface", "atoms_like_it_with_itself": 1, "bond_lengths_ang": {"Cl": [2.05, 2.05, 2.09], "surface Pt": [2.25]}, "height_over_the_clean_face's_outermost_heavy_atom_ang": 2.4, "binding_energy_eV": {"r²SCAN": 101.46, "RPBE": 101.38, "PBEsol": 101.39}, "shifts": [{"from": "free Si2Cl6's Si bonded to 3 Cl and Si", "eV": {"r²SCAN": -1.93, "RPBE": -2.04, "PBEsol": -1.83}, "initial-state_part_in_r²SCAN_eV": 0.26, "final-state_part_in_r²SCAN_eV": -2.19}], "in_r²SCAN": {"bader_charge_without_and_with_the_hole_e": [2.66, 1.72], "species'_gain_of_bader_electrons_with_the_hole": 1.26, "correction_for_the_hole's_images_already_included_eV": -0.02}}, {"line": "Cl 2p3/2", "atom": "Cl4", "which_is": "Cl in Cl3Si, bonded to Si", "atoms_like_it_with_itself": 3, "bond_lengths_ang": {"Si": [2.05]}, "height_over_the_clean_face's_outermost_heavy_atom_ang": 3.3, "binding_energy_eV": {"r²SCAN": 198.73, "RPBE": 198.76, "PBEsol": 198.73}, "shifts": [{"from": "free Si2Cl6's Cl bonded to Si", "eV": {"r²SCAN": -1.94, "RPBE": -2.04, "PBEsol": -1.86}, "initial-state_part_in_r²SCAN_eV": 0.03, "final-state_part_in_r²SCAN_eV": -1.97}], "in_r²SCAN": {"bader_charge_without_and_with_the_hole_e": [-0.72, -0.03], "species'_gain_of_bader_electrons_with_the_hole": 0.68, "range_of_the_like_atoms'_initial-state_shifts_from_this_one_eV": [-0.01, 0.26], "correction_for_the_hole's_images_already_included_eV": -0.06}}, {"line": "Cl 2p3/2", "atom": "Cl5", "which_is": "Cl in Cl2Si, bonded to Si", "atoms_like_it_with_itself": 2, "bond_lengths_ang": {"Si": [2.04]}, "height_over_the_clean_face's_outermost_heavy_atom_ang": 3.5, "binding_energy_eV": {"r²SCAN": 198.68, "RPBE": 198.71, "PBEsol": 198.7}, "shifts": [{"from": "free Si2Cl6's Cl bonded to Si", "eV": {"r²SCAN": -2.0, "RPBE": -2.09, "PBEsol": -1.88}, "initial-state_part_in_r²SCAN_eV": 0.1, "final-state_part_in_r²SCAN_eV": -2.1}], "in_r²SCAN": {"bader_charge_without_and_with_the_hole_e": [-0.72, -0.04], "species'_gain_of_bader_electrons_with_the_hole": 0.82, "range_of_the_like_atoms'_initial-state_shifts_from_this_one_eV": [0.0, 0.24], "correction_for_the_hole's_images_already_included_eV": -0.05}}, {"line": "Pt 4f7/2", "atom": "Pt6", "which_is": "surface Pt bonded to 9 Pt, and to Cl of the species", "atoms_like_it_with_itself": 3, "bond_lengths_ang": {"Pt": "2.69 to 2.97", "species Cl": [2.46]}, "height_over_the_clean_face's_outermost_heavy_atom_ang": 0.0, "binding_energy_eV": {"r²SCAN": 70.99, "RPBE": 70.96, "PBEsol": 70.96}, "shifts": [{"from": "the substrate's own line", "eV": {"r²SCAN": -0.08, "RPBE": -0.11, "PBEsol": -0.1}, "initial-state_part_in_r²SCAN_eV": -0.18, "final-state_part_in_r²SCAN_eV": 0.1}], "in_r²SCAN": {"bader_charge_without_and_with_the_hole_e": [0.06, 0.1], "range_of_the_like_atoms'_initial-state_shifts_from_this_one_eV": [-0.09, 0.02], "correction_for_the_hole's_images_already_included_eV": 0.0}}, {"line": "Pt 4f7/2", "atom": "Pt7", "which_is": "surface Pt bonded to 9 Pt, and to Si of the species", "atoms_like_it_with_itself": 4, "bond_lengths_ang": {"Pt": "2.72 to 2.93", "species Si": [2.29]}, "height_over_the_clean_face's_outermost_heavy_atom_ang": 0.2, "binding_energy_eV": {"r²SCAN": 71.48, "RPBE": 71.4, "PBEsol": 71.36}, "shifts": [{"from": "the substrate's own line", "eV": {"r²SCAN": 0.41, "RPBE": 0.34, "PBEsol": 0.3}, "initial-state_part_in_r²SCAN_eV": -0.05, "final-state_part_in_r²SCAN_eV": 0.46}], "in_r²SCAN": {"bader_charge_without_and_with_the_hole_e": [-0.47, -0.34], "range_of_the_like_atoms'_initial-state_shifts_from_this_one_eV": [-0.25, 0.33], "correction_for_the_hole's_images_already_included_eV": 0.0}}], "agreement_of_the_functionals": {"shifts_whose_sign_they_agree_on": 6, "shifts_whose_sign_they_disagree_on": 0, "other_shifts_within_0.1_eV_of_zero_in_one_or_more": 1, "their_mean_span": "0.18 eV, or 11% of the shifts' mean size"}, "clean_face's_top_atoms'_binding_energies_in_r²SCAN_eV": ["Pt bonded to 9 Pt, 0.0 Å deep: 70.72", "Pt bonded to 12 Pt, 2.3 Å deep: 71.01"], "structure": {"about": "In Å, with z along the outward normal. The atoms with lines are numbered, and the rest of the species and the slab's nearest atoms follow.", "cell_ang": [[11.102, 0.0, 0.0], [-5.551, 9.615, 0.0], [0.0, 0.0, 21.0]], "atoms": ["Si1 0.00 0.00 0.00", "Cl2 3.78 -2.23 -0.15", "Si3 -1.92 -4.08 0.46", "Cl4 -0.08 -4.29 1.35", "Cl5 1.16 -0.62 1.56", "Pt6 5.21 -1.33 -1.94", "Pt7 -0.48 -1.41 -1.73", "Cl -1.57 0.96 0.97", "Cl -2.97 -5.82 0.97", "Cl -2.89 -2.56 1.45", "Pt -1.83 -3.80 -1.77", "Pt 0.96 1.07 -1.77", "Pt 3.73 -3.90 -1.94", "Pt 2.27 -1.34 -1.95", "Pt 6.49 -0.60 -4.19", "Pt 7.91 -1.38 -1.92", "Pt 6.52 1.05 -1.93", "Pt 3.74 1.05 -1.95", "Pt 0.92 -3.82 -1.96", "Pt 6.52 -3.80 -1.97", "Pt 5.12 -2.99 -4.22", "Pt 3.73 -0.58 -4.22", "Pt -1.86 1.04 -1.90", "Pt -0.45 -2.96 -4.15", "Pt 2.35 3.41 -1.90", "Pt -1.80 -0.58 -4.19", "Pt 0.97 -0.60 -4.15", "Pt 5.12 3.41 -1.93"]}, "run_times": ["the ground state of a slab in VASP, in PBEsol and then RPBE and then r²SCAN (72 atoms): 1,792 s on 16 vCPUs (Intel Xeon).", "a core hole of a slab in VASP, in PBEsol and then RPBE and then r²SCAN, 7 runs (72 atoms): 1,624 to 2,117 s each on 16 vCPUs (AMD EPYC, Intel Xeon)."]}